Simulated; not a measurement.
{"formula": "Pu3Zn22", "space_group": "I4_1/amd", "property": "altermagnetism and spin splitting", "method": {"name": "r²SCAN", "program": "dft", "known_error": "Its classing of a given order agreed with a second analysis for all 137 antiferromagnets in our tests, so it is as sure as the calculated order and structure."}, "notes": ["These values belong to the calculated collinear order, which may well not be the real one, and another order would have others.", "The values leave out spin–orbit coupling.", "The remaining notes are on the crystal's structure and ground state.", "A partly filled 5f shell has several states in r²SCAN, and a calculation can end in one that is up to 0.1 eV per atom above the lowest, with another gap and another ranking of the magnetic orders. In our tests, r²SCAN's volumes for metals with moments on plutonium ran from 6% too small to 10% too large.", "The moments on plutonium are the spins alone, without the orbital moment, which opposes the spin and is usually as large or larger. The real moments on plutonium, and their order, may be quite different, and in many such metals they vanish. With five 5f electrons plutonium's real moment is about 1 μB at most, and with six it is zero, so a larger spin here doesn't mean a larger real moment.", "Spin–orbit coupling, which is left out, splits the 5f bands of plutonium, and DFT can miss strong correlation in them, so the real states at the Fermi level may be quite different.", "r²SCAN can give a metal moments that are too large, or that the real one lacks, and can choose the wrong order."], "structure": {"origin_choice": 2, "cell": {"a": 8.742, "c": 20.95}, "sites": [["Pu", "4a", 0, 0.75, 0.125], ["Pu", "8e", 0, 0.25, 0.2528], ["Zn", "8c", 0, 0, 0], ["Zn", "16h", 0, 0.0274, 0.3762], ["Zn", "16h", 0, 0.0973, 0.7381], ["Zn", "16h", 0, 0.1016, 0.1172], ["Zn", "32i", 0.2327, 0.008, 0.1889]], "relaxed_in": "r²SCAN", "starting_structure": "a measured one from the Crystallography Open Database"}, "values": {"is_altermagnet": false, "largest_spin_moment_within_a_sphere_μB": 5.05, "best_other_order_less_best_altermagnet_meV_per_magnetic_atom": -23}, "ground_state": {"method": "r²SCAN", "program": "dft", "energy_above_hull_meV_per_atom": 0, "magnetic_order": "antiferromagnetic"}, "notes_on_the_results": {"notes": ["In the calculated order, spins are opposed in half of the Pu2–Pu2 pairs at 4.37 Å and in all at 5.12 Å. An element's sites are numbered as they come in the structure. The real crystal's pattern can be another.", "It isn't an altermagnet, since a translation takes one spin's atoms to the other's, which makes the two spins' bands the same at every k-point. Of the orders that were searched, the best altermagnet lies 23 meV per Pu higher. That compares the best order of each sort on the structure and k-points of the search's rougher runs, and so leaves out what each gains by relaxing."]}}